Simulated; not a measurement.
{"material": "amorphous Ta₅₀Nb₃₂W₁₈ oxide", "family": "optical oxide films and glasses", "design": {"base": "Ta", "second": "Nb", "second_percent": 32, "third": "W", "third_percent": 18, "fourth": null, "fourth_percent": 0}, "nominal_atomic_percent": {"Nb": 8.91, "O": 72.14, "Ta": 13.93, "W": 5.01}, "method": "One cell of this glass, which learned potentials quenched from the melt and DFT then relaxed. One cell's values scatter about the glass's. Springs kept the hot anions from pairing. So fast a quench leaves more disorder than a real glass has, and the composition may really crystallise or unmix. VASP then calculated the cells in r²SCAN+rVV10 at one k-point, without spin. A cell counts as relaxed if no force is over 0.15 eV/Å. A learned potential proposes how the ions follow a strain or a field, and directions in which it slides are pinned. That can leave one cell's modulus a fifth too high. The moduli are Voigt's averages, an upper bound. Neighbours are counted within 1.32 times the cation's usual distance to its three nearest anions, and their means are over the cations. The mean bond length averages each kind of bond's median. The formation energy is from the elements' crystals and molecules, whose runs had their own cutoff and k-meshes, with no correction. The electrons' responses are plain r²SCAN's. The spectrum is of independent electrons on a finer mesh, with the empty bands raised by HSE06's shift. Tauc's line is fitted where α is 30,000 to 200,000 per cm, and no gap is given where it ends well below the cells' lowest transitions. The index is at 633 nm, from ε∞ in a finite field, with that spectrum's dispersion.", "check_against_measurements": {"summary": "Against measurements on dense films and bulk glasses of oxides and oxynitrides, this method's mean error, and its root-mean-square error in a change, were: density 1% low and 5% (45 cases); Young's modulus 18% low and 21% (29 cases); index 1% high and 3% (34 cases); dielectric constant κ 3% low and 37% (76 cases); Tauc gap 13% low and 23% (31 cases, and 1 with no value). Over amorphous materials of all sorts, they were 1% high and 2% for 50 bond lengths, and 1% high and 13% for 53 coordination numbers. No formation energy or thermal conductivity was compared.", "properties": {"density": {"bar": "met", "least_change_taken_as_resolved": "12%"}, "Young's modulus": {"bar": "missed, with an error in a change of 21% (23% among films), against a bar of 11% and 64% for predicting no change", "least_change_taken_as_resolved": "26%"}, "refractive index": {"bar": "missed, with an error in a change of 4.1% among films, against a bar of 3.5% and 19% for predicting no change", "least_change_taken_as_resolved": "7%"}, "dielectric constant κ": {"bar": "missed, with an error in a change of 37% (45% among films), against a bar of 15% and 90% for predicting no change", "least_change_taken_as_resolved": "57%"}, "Tauc gap": {"bar": "missed, with an error in a change of 23%, against a bar of 9% and 39% for predicting no change", "least_change_taken_as_resolved": "26%"}, "mean bond length": {"bar": "missed, with an error in a change of 2.7% among films, against a bar of 2% and 22% for predicting no change", "least_change_taken_as_resolved": "4%"}, "mean coordination number": {"bar": "missed, with an error in a change of 13% (15% among films), against a bar of 10% and 69% for predicting no change", "least_change_taken_as_resolved": "17%"}}}, "atoms_in_the_cell": {"Nb": 9, "O": 75, "Ta": 15, "W": 5}, "density_g_per_cm3": 5.473, "youngs_modulus_gpa": 67.879, "mean_coordination": 5.448, "mean_bond_length_angstrom": 1.932, "formation_energy_ev_per_atom": -2.796, "static_dielectric_constant": 19.352, "refractive_index": 2.0, "tauc_gap_ev": 4.149, "bulk_modulus_gpa": 50.014, "shear_modulus_gpa": 26.644, "electronic_dielectric_constant": 3.802, "hse06_gap_between_levels_at_gamma_ev": 4.079, "failures": [], "structure_from_the_learned_potential": {"cubic_cell_side_angstrom": 12.029, "positions_angstrom": {"Nb": [[0.877, 10.08, 0.401], [4.095, 11.482, 11.65], [5.47, 10.991, 5.284], [7.064, 0.525, 3.122], [8.282, 3.354, 5.227], [10.681, 1.027, 3.704], [4.513, 4.103, 2.388], [6.783, 2.721, 7.803], [7.44, 2.71, 0.369]], "O": [[1.286, 4.835, 11.126], [9.721, 4.089, 6.418], [8.384, 3.274, 8.811], [11.552, 4.894, 8.893], [0.201, 5.322, 6.093], [0.686, 0.957, 3.636], [1.05, 2.573, 1.301], [10.093, 6.342, 2.013], [7.456, 2.168, 3.899], [5.963, 8.547, 11.493], [5.557, 9.222, 4.934], [10.215, 7.04, 6.441], [7.247, 10.385, 2.83], [7.697, 8.567, 8.983], [3.313, 4.376, 0.921], [5.063, 7.055, 8.586], [5.326, 0.214, 3.82], [2.735, 10.218, 11.749], [7.779, 7.975, 1.518], [3.306, 8.205, 4.072], [10.19, 8.635, 8.673], [6.931, 4.339, 6.013], [6.045, 11.764, 10.979], [7.858, 10.406, 0.266], [4.726, 5.877, 2.954], [7.018, 7.134, 3.997], [2.79, 11.857, 3.054], [10.065, 2.029, 4.995], [10.509, 2.395, 2.371], [8.429, 1.365, 11.412], [5.988, 3.606, 1.514], [5.335, 9.631, 9.186], [3.214, 0.895, 0.472], [8.705, 3.811, 1.096], [11.423, 4.649, 0.683], [11.638, 7.158, 10.705], [7.601, 11.284, 9.119], [1.409, 5.517, 2.448], [2.64, 1.775, 5.42], [9.044, 0.088, 3.006], [0.874, 12.014, 6.417], [4.076, 4.687, 6.913], [8.768, 9.283, 5.964], [3.242, 2.41, 2.607], [7.423, 11.458, 5.02], [0.646, 7.213, 4.306], [9.088, 6.0, 8.422], [4.886, 3.517, 4.212], [5.09, 10.729, 1.037], [5.238, 8.399, 2.332], [6.743, 1.143, 1.4], [9.82, 10.755, 10.576], [9.374, 8.071, 11.532], [0.853, 11.807, 1.065], [11.163, 9.243, 0.785], [8.944, 4.431, 3.744], [6.933, 3.725, 10.988], [9.593, 4.964, 10.832], [4.866, 6.696, 5.579], [3.911, 11.846, 9.759], [0.345, 9.809, 10.628], [7.906, 1.953, 6.551], [10.523, 11.249, 4.723], [5.605, 11.426, 7.086], [6.321, 4.595, 8.445], [1.575, 8.891, 1.787], [5.145, 2.294, 6.672], [1.233, 10.285, 4.435], [9.666, 9.095, 3.1], [7.236, 7.0, 6.906], [3.476, 11.226, 5.574], [6.965, 6.405, 10.26], [6.106, 1.484, 8.959], [11.591, 4.329, 3.696], [2.36, 4.489, 4.744]], "Ta": [[11.48, 5.372, 10.742], [1.403, 4.362, 0.937], [10.116, 4.32, 2.275], [10.611, 9.014, 10.459], [9.624, 8.05, 1.456], [5.625, 5.92, 7.152], [8.82, 7.99, 7.344], [10.638, 5.382, 7.264], [8.051, 4.894, 9.733], [8.965, 10.361, 4.326], [3.884, 3.223, 5.726], [5.654, 11.569, 8.984], [8.131, 11.586, 10.896], [6.505, 9.443, 1.336], [1.661, 8.689, 3.636]], "W": [[2.159, 1.102, 2.011], [1.926, 0.035, 5.095], [0.866, 5.35, 4.357], [6.176, 8.06, 9.777], [5.348, 7.432, 3.919]]}}, "structure_relaxed_by_dft": {"cubic_cell_side_angstrom": 11.982, "positions_angstrom": {"Nb": [[0.889, 10.033, 0.398], [4.095, 11.463, 11.63], [5.441, 10.949, 5.278], [6.993, 0.509, 3.077], [8.222, 3.36, 5.173], [10.622, 1.031, 3.652], [4.5, 4.09, 2.412], [6.759, 2.715, 7.781], [7.394, 2.712, 0.373]], "O": [[1.305, 4.803, 11.053], [9.653, 4.084, 6.368], [8.37, 3.251, 8.774], [11.508, 4.877, 8.836], [0.225, 5.264, 6.057], [0.698, 0.954, 3.641], [1.042, 2.548, 1.267], [10.068, 6.33, 1.998], [7.415, 2.151, 3.858], [5.927, 8.537, 11.468], [5.561, 9.168, 4.928], [10.203, 7.025, 6.393], [7.191, 10.344, 2.837], [7.65, 8.541, 8.943], [3.344, 4.332, 0.905], [5.04, 7.025, 8.543], [5.274, 0.227, 3.825], [2.742, 10.201, 11.724], [7.723, 7.907, 1.526], [3.298, 8.207, 4.065], [10.149, 8.614, 8.633], [6.875, 4.362, 5.985], [6.062, 11.702, 10.974], [7.887, 10.36, 0.319], [4.676, 5.865, 2.962], [6.988, 7.072, 3.986], [2.815, 11.79, 3.047], [10.001, 2.047, 4.928], [10.48, 2.383, 2.31], [8.437, 1.375, 11.405], [5.991, 3.601, 1.545], [5.296, 9.603, 9.168], [3.207, 0.918, 0.496], [8.684, 3.808, 1.065], [11.401, 4.633, 0.674], [11.599, 7.138, 10.668], [7.604, 11.257, 9.091], [1.429, 5.495, 2.424], [2.596, 1.745, 5.441], [8.992, 0.094, 2.969], [0.869, 11.908, 6.452], [4.063, 4.632, 6.918], [8.721, 9.26, 5.94], [3.193, 2.424, 2.663], [7.38, 11.435, 5.012], [0.636, 7.176, 4.281], [9.05, 5.993, 8.379], [4.9, 3.49, 4.22], [5.067, 10.71, 1.078], [5.201, 8.354, 2.312], [6.66, 1.13, 1.362], [9.812, 10.729, 10.547], [9.308, 8.043, 11.465], [0.851, 11.754, 1.086], [11.107, 9.226, 0.766], [8.887, 4.427, 3.695], [6.898, 3.717, 10.938], [9.562, 4.943, 10.796], [4.794, 6.662, 5.563], [3.924, 11.852, 9.754], [0.383, 9.763, 10.575], [7.866, 1.957, 6.502], [10.484, 11.236, 4.7], [5.597, 11.388, 7.074], [6.308, 4.583, 8.428], [1.567, 8.802, 1.75], [5.13, 2.225, 6.641], [1.182, 10.267, 4.382], [9.613, 9.082, 3.072], [7.2, 6.982, 6.863], [3.449, 11.148, 5.562], [6.935, 6.39, 10.25], [6.088, 1.496, 8.963], [11.548, 4.3, 3.671], [2.391, 4.452, 4.704]], "Ta": [[11.453, 5.342, 10.689], [1.44, 4.325, 0.904], [10.095, 4.313, 2.239], [10.59, 8.98, 10.421], [9.57, 8.028, 1.436], [5.602, 5.88, 7.099], [8.795, 7.954, 7.311], [10.61, 5.36, 7.206], [8.023, 4.883, 9.694], [8.913, 10.347, 4.309], [3.864, 3.18, 5.717], [5.667, 11.527, 8.967], [8.128, 11.553, 10.889], [6.471, 9.39, 1.306], [1.648, 8.662, 3.608]], "W": [[2.138, 1.091, 2.037], [1.891, 0.011, 5.099], [0.889, 5.322, 4.318], [6.134, 8.022, 9.737], [5.319, 7.421, 3.918]]}}, "run_times": ["melt and quench on the learned potential PET-MAD-S 1.6 (with VASP's single points, to correct its pressure), 6 runs (97 to 104 atoms): 4,935 to 12,919 s each on 4 vCPUs (AMD EPYC, Intel Xeon).", "r²SCAN+rVV10 relaxation in VASP, 6 runs (97 to 104 atoms): 824 to 3,313 s each on 16 vCPUs (AMD EPYC).", "r²SCAN response to a field in VASP, 4 runs (97 to 104 atoms): 3,307 to 8,334 s each on 16 vCPUs (AMD EPYC, Intel Xeon).", "r²SCAN+rVV10 force constants in VASP, 4 runs (97 to 104 atoms): 633 to 1,012 s each on 16 vCPUs (AMD EPYC, Intel Xeon).", "r²SCAN+rVV10 elastic constants in VASP, 6 runs (97 to 104 atoms): 956 to 3,112 s each on 16 vCPUs (AMD EPYC, Intel Xeon).", "HSE06 levels in VASP, 4 runs (97 to 104 atoms): 291 to 607 s each on 16 vCPUs (AMD EPYC, Intel Xeon).", "r²SCAN optical spectrum in VASP, 4 runs (97 to 104 atoms): 896 to 1,514 s each on 16 vCPUs (AMD EPYC).", "r²SCAN response to a field in VASP (again, by damped steps, as the Born charges had missed their sum rule), 2 runs (97 to 104 atoms): 7,542 to 10,112 s each on 16 vCPUs (AMD EPYC)."]}